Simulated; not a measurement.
{"formula": "Gd3TaO7", "space_group": "C222_1", "property": "magnetic ground state among collinear orders", "method": {"name": "r²SCAN", "program": "dft", "known_error": "On compounds whose moments are Gd's in our tests, it told rightly whether a magnet has a net moment or is an antiferromagnet in 74 of 88, and gave a net moment to 14 of the 68 antiferromagnets. Its competing phases and elements may have used one too. Put on one zero, their energies agreed within 0.13 meV per atom in nine of ten, but about one magnetic run in fifty ended in another state."}, "notes": ["The moments are spins alone, and a site's is that within a sphere whose radius is about 0.4 of its atom's shortest bond.", "A label such as Gd1 counts that element's sites, in the structure's order.", "The values with spin–orbit coupling rest on a further run, with no atom moved and the spins started along c. All the others leave it out.", "In a wide-gap oxide of Ti, V, Nb, Ta, Mo or W, the gap in r²SCAN is typically 0 to 15% below the measured edge of absorption, by our tests."], "caution": "Some of these results are doubtful; see the notes after them.", "values": {"magnetic_order": "antiferromagnetic", "kind_of_order_is_decided_in_this_method": false, "net_moment_μB_per_formula_unit": 0.0, "site_moments_μB": {"Gd1": [6.87, -6.87], "Gd2": [6.83, -6.83]}, "with_spin_orbit": {"sizes_of_spin_moments_μB": {"Gd": 6.82}}, "without_it_on_the_same_k_points": {"sizes_of_spin_moments_μB": {"Gd": 6.85}}, "list_of_orders": [{"order": "the ground state's order (spins opposed in all of the Gd2–Gd2 pairs at 3.54 Å, none of the Gd1–Gd2 pairs at 3.61 Å and all at 3.71 Å)", "energy_meV_per_magnetic_atom": -3.0}, {"order": "spins opposed in all of the Gd2–Gd2 pairs at 3.54 Å, all of the Gd1–Gd2 pairs at 3.61 Å and all at 3.71 Å", "energy_meV_per_magnetic_atom": -2.8}, {"order": "spins opposed in all of the Gd2–Gd2 pairs at 3.54 Å, all of the Gd1–Gd2 pairs at 3.61 Å and none at 3.71 Å", "energy_meV_per_magnetic_atom": -2.8}, {"order": "parallel spins", "energy_meV_per_magnetic_atom": 0}]}, "structure": {"cell": {"a": 7.589, "b": 10.627, "c": 7.524}, "sites": [["Gd", "4a", 0.0319, 0, 0], ["Gd", "8c", 0.233, 0.2678, 0.758], ["Ta", "4a", 0.5018, 0, 0], ["O", "4b", 0, 0.1288, 0.25], ["O", "4b", 0, 0.563, 0.25], ["O", "4b", 0, 0.8614, 0.25], ["O", "8c", 0.1783, 0.3727, 0.0414], ["O", "8c", 0.2027, 0.3781, 0.4759]], "relaxed_in": "r²SCAN", "starting_structure": "a calculated one from the Alexandria database"}, "ground_state": {"method": "r²SCAN", "program": "dft", "energy_above_hull_meV_per_atom": 0}, "notes_on_the_results": {"notes": ["By their coarse meshes of k-points, the list's energies can be several meV off.", "The magnetic order is undecided, since the lowest states are too close to rank with confidence. One of them has a net moment of 7.0 μB per formula unit, and the values are for another. Spins are opposed in all of the Gd2–Gd2 pairs at 3.54 Å and in none of the Gd1–Gd2 pairs at 3.61 Å.", "This is the lowest state found from 19 collinear starts. The list's distances and energies, per Gd, are from rougher runs with fewer k-points, on the structure relaxed from parallel spins. With the full k-points, and relaxed only where that promised a gain, this state lies 3.0 meV per Gd below parallel spins. Relaxing this order promised next to no gain, so its structure is the one to which the parallel start relaxed. The gap depends on the order: in r²SCAN and on the same k-points, another state, with a net moment of 7.0 μB per formula unit, has a gap that is 0.19 eV narrower. The list leaves out further states, from −2.5 up."]}}